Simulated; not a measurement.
{"material": "amorphous Si₁₈Ge₁₃Se₄₇Te₂₂", "nominal_atomic_percent": {"Ge": 13.0, "Se": 47.0, "Si": 18.0, "Te": 22.0}, "how_its_cells_were_made": "A learned potential (a NEP) cooled 6 melts of about 100 atoms (starting temperature 1200 K) at 0.7 K/ps, under 0.3 GPa, and another, PET-MAD, annealed them. VASP, in r²SCAN+rVV10 without spin, then relaxed each glass's atoms and volume at 0 K. The melts were cooled under a load, which was chosen to bring six trial glasses near their measured densities. So fast a quench leaves more disorder than a real glass has, and the composition may really crystallise or unmix.", "cell": "Number 3 of 6. One cell's values scatter about the glass's.", "atoms_in_the_cell": {"Ge": 13, "Se": 47, "Si": 18, "Te": 22}, "structure": {"method": "A learned potential's quench, last relaxed in r²SCAN+rVV10 by our DFT code.", "cubic_cell_side_angstrom": 14.862, "positions_angstrom": {"Ge": [[14.51, 4.56, 9.41], [6.15, 9.98, 1.52], [1.8, 5.07, 3.97], [10.37, 12.0, 11.79], [5.36, 0.39, 9.11], [11.18, 12.61, 2.37], [0.69, 6.53, 2.22], [3.29, 0.21, 1.94], [0.53, 6.83, 13.29], [8.76, 12.02, 2.93], [12.22, 10.82, 0.75], [4.99, 9.19, 12.96], [13.61, 1.99, 3.76]], "Se": [[1.35, 13.18, 5.81], [14.31, 10.86, 14.42], [5.14, 7.79, 1.47], [10.11, 12.48, 7.3], [12.01, 8.05, 13.02], [1.51, 8.57, 8.2], [11.92, 3.71, 4.67], [10.52, 1.83, 10.89], [11.2, 9.28, 9.01], [8.48, 11.47, 10.44], [2.85, 9.67, 13.95], [12.89, 0.03, 6.78], [8.35, 9.67, 2.37], [5.49, 6.42, 8.98], [8.15, 2.16, 13.86], [8.95, 5.82, 7.48], [7.41, 12.18, 4.94], [1.69, 4.85, 8.27], [2.72, 6.74, 5.44], [1.48, 8.81, 2.43], [7.86, 3.68, 4.38], [9.67, 6.64, 3.83], [13.74, 11.24, 7.54], [7.36, 13.42, 1.58], [12.48, 12.02, 4.3], [10.51, 3.71, 1.59], [2.05, 6.75, 11.47], [8.82, 1.49, 7.53], [12.95, 3.48, 8.0], [5.11, 9.7, 10.65], [7.49, 5.37, 0.96], [12.24, 12.64, 10.53], [6.27, 6.92, 5.45], [0.63, 3.35, 5.22], [9.99, 5.03, 12.97], [5.6, 6.88, 12.78], [4.54, 11.21, 2.77], [2.16, 6.14, 0.21], [0.74, 14.38, 9.06], [14.08, 3.38, 1.75], [14.8, 9.86, 11.1], [13.51, 6.66, 9.91], [7.56, 9.43, 7.7], [13.89, 6.66, 6.04], [8.52, 7.7, 10.87], [3.13, 1.54, 6.94], [7.56, 3.7, 10.41]], "Si": [[5.97, 12.91, 3.35], [11.72, 11.49, 8.58], [9.08, 3.18, 12.02], [14.11, 9.0, 13.1], [9.01, 4.04, 14.77], [11.41, 13.51, 5.7], [8.98, 9.46, 9.49], [8.21, 5.74, 5.33], [7.1, 7.18, 7.55], [13.55, 4.39, 6.0], [8.54, 1.72, 9.73], [8.89, 4.84, 2.7], [1.12, 6.66, 7.03], [0.56, 7.88, 10.16], [14.51, 13.4, 7.32], [3.01, 8.27, 0.85], [6.21, 7.69, 10.72], [2.46, 14.33, 7.49]], "Te": [[4.11, 4.07, 3.4], [4.3, 2.2, 12.53], [0.72, 14.65, 2.23], [12.46, 14.81, 14.02], [11.32, 0.29, 1.84], [0.24, 3.15, 11.51], [2.73, 14.84, 12.94], [3.73, 2.67, 1.1], [12.36, 8.96, 2.59], [4.08, 13.51, 0.01], [6.23, 1.67, 7.01], [4.55, 14.76, 4.2], [6.6, 10.88, 13.99], [4.38, 12.97, 8.36], [9.86, 0.09, 4.42], [0.11, 1.51, 0.17], [13.81, 4.73, 13.29], [3.53, 2.13, 9.85], [7.2, 14.74, 10.82], [10.51, 10.02, 13.67], [13.03, 6.47, 1.62], [9.77, 13.6, 13.64]]}}, "density": {"method": "The volume that VASP's r²SCAN+rVV10 gave after the learned potential's quench.", "known_error": "It was about 4% under the measured density in 32 chalcogenide glasses and films.", "g_per_cm3": 4.03}, "thermal_conductivity": {"method": "Calculated by the harmonic theory of Allen and Feldman, in r²SCAN+rVV10 without spin, by our plane-wave PAW DFT code. That relaxed the cell's atoms again at its volume, to 0.003 eV/Å, and found its force constants by perturbation theory, at 300 eV and Γ. They were interpolated to 4×4×4 wavevectors, with the long-ranged forces of the Born charges. A mode's diffusivity sums its couplings to the others by the heat flux, and we gave that sum's delta function a Gaussian's standard deviation of 0.42 meV, which is four spacings of the lower half of the modes. The modes have Bose–Einstein statistics, and the structure is frozen at every temperature. Anharmonicity, the long free paths of sound waves, any electrons' heat and a film's interfaces are left out.", "known_error": "It usually reads low, and it failed its check on changes. For about 35 chalcogenide glasses and films at room temperature, it gave a median of about 0.75 of the measured value, and 0.6 to 1.15 for eight in ten. Most bulk selenides read about 0.7, as did Ge₂Sb₂Te₅, the best-measured film, while one laboratory's films and two Te-rich glasses mostly read high. It followed the changes among bulk Ge–Ga–Se glasses, but among like tellurides it did worse than assuming none. Other temperatures are unchecked, and many such glasses soften or crystallise below 600 K.", "at_300_k_w_per_m_k": 0.14, "along_x_y_and_z_at_300_k_w_per_m_k": [0.118, 0.0998, 0.201], "by_temperature_w_per_m_k": {"100 K": 0.123, "150 K": 0.132, "200 K": 0.136, "250 K": 0.138, "300 K": 0.14, "400 K": 0.141, "500 K": 0.142, "600 K": 0.143}}, "dielectric_response": {"method": "Perturbation theory in r²SCAN+rVV10 by our DFT code, on one shifted k-point, with the ions' part from the harmonic modes at Γ. One soft mode can dominate that part in a cell.", "known_error": "These weren't checked against measurements, and defect levels in a quenched cell's gap can inflate them. In 99 chalcogenide cells the electronic constant was a median 6% above that of a method in VASP, and the static one 9%. In this cell, the program warned that the k-points may be too few for this response.", "electronic_dielectric_constant": 6.95, "static_dielectric_constant": 10.8, "mean_born_charges_e": {"Ge": 2.05, "Se": -1.32, "Si": 2.27, "Te": -0.25}}, "run_times": ["r²SCAN+rVV10 relaxation, perturbation theory with a field and Allen–Feldman sums in our DFT code (100 atoms): 1,272 s on 16 vCPUs (Intel Xeon)."]}